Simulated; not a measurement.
{"formula": "La3Pt4Si2", "space_group": "C2/m", "property": "optical response and colour of a metal", "method": {"name": "r²SCAN", "program": "dft", "known_error": "In our tests on 21 metals, its reflectance near 633 nm missed the measured one by 4 percentage points in the median, but by 19 to 28 in copper, TiN and AuAl₂, and in an earlier test by 38 in VN."}, "notes": ["The spectrum is that of independent particles, without local fields or spin–orbit coupling. The free electrons' damping isn't calculated, but taken as 0.1 eV. The transitions between bands are smeared by 0.1 eV, and their lifetimes, which would smooth peaks and dips, are left out.", "A reflectance is a flat surface's at normal incidence, and the colour is that of its mirror reflection in daylight. They and ε are means over polarisations. The film is free-standing and has that mean ε, and the sunlight is AM1.5G. The sphere is far smaller than the wavelength, and a value for a range is a mean over photon energy. The dip is the lowest clear local minimum from 390 to 750 nm, and its place is only rough.", "r²SCAN misplaces the f levels of La, so the transitions from or to them are unreliable.", "The lowest plasmon is taken as the first energy at which ε₁ rises through zero with an ε₂ under 2, or under 5 if that zero is sharp. The strongest peak of energy loss can lie far higher. Over 8 eV ε₁ often grazes zero, so the plasmon can be many eV wide, and another zero could have counted. Its energy hasn't been tested against measurement."], "structure": {"cell": {"a": 11.327, "b": 4.247, "c": 8.634, "beta": 103.24}, "sites": [["La", "2a", 0, 0, 0], ["La", "4i", 0.3331, 0, 0.3292], ["Pt", "4i", 0.059, 0, 0.378], ["Pt", "4i", 0.2882, 0, 0.9248], ["Si", "4i", 0.3923, 0, 0.7144]], "relaxed_in": "r²SCAN", "starting_structure": "a calculated one from the Alexandria database"}, "values": {"unscreened_plasma_energy_of_free_electrons_eV": 3.07, "least_unscreened_plasma_energy_over_polarisations_eV": 2.26, "polarisation_of_plasmon_and_onset": "in the direction in which the crystal conducts best", "lowest_plasmon_eV": 13.56, "interband_onset_eV": null, "reflectance_percent": {"450 nm": 39, "550 nm": 47, "633 nm": 56, "650 nm": 57}, "permittivity_at_633_nm": {"ε1": -5.0, "ε2": 13}, "dip_in_reflectance": {"wavelength_nm": 470, "reflectance_percent": 37}, "interband_ε2": {"0.5 eV": 76, "0.75 eV": 55, "1 eV": 39, "1.25 eV": 27, "1.5 eV": 24, "2 eV": 12, "3 eV": 11, "5 eV": 8.2}, "plasmonic_quality_−ε1/ε2_at_633_nm": 0.4, "colour_CIELAB": {"L*": 74, "a*": 6, "b*": 10, "C*": 12}, "sunlight_absorbed_by_an_opaque_piece_percent": 43, "daylight_through_a_10_nm_film_percent": 40, "width_of_hyperbolic_range_eV": 0.0, "absorption_of_a_small_sphere_in_water_um2_per_um3": {"400 to 700 nm": 20, "700 to 1350 nm": 5.5}, "mean_interband_ε2_from_800_to_2500_nm": 41}, "ground_state": {"method": "r²SCAN", "program": "dft", "energy_above_hull_meV_per_atom": 23, "magnetic_order": "none"}, "notes_on_the_results": {"notes": ["The free electrons' plasma energy is 3.07 eV (3.8 along b, 2.9 at 15° from c and 2.3 at 28° from a). The plasmon is given for light polarised in the direction in which the crystal conducts best. That polarisation's ε₁ first rises through zero at 2.71 eV, but with an ε₂ of 11 that is too damped to count as a plasmon. The lowest zero that is sharp, or has little loss, is the plasmon at 13.56 eV.", "Up to 8 eV, the mean ε₂ of the transitions between bands has a local peak of 11 at 3.1 eV. For light polarised in the direction in which the crystal conducts best, the ε₂ of the transitions between bands is already over 1 at 0.3 eV, the lowest energy that is looked at, so no onset is given. A clear window, in which it stays under 1 just above the plasmon, is looked for only where the plasmon lies under 5 eV.", "At 633 nm, by axis, ε is −8.8 + 12i along b, −7.8 + 14i at 20° from c and 1.6 + 12i at 34° from a. Depending on the polarisation, the reflectance runs from 43 to 64%, a contrast of 21 points.", "Between 0.5 and 5 eV, a small sphere of it in water absorbs with its most prominent peak at 2.34 eV, where its cross-section for each volume is 24 μm² per μm³ and ε is −2.5 + 9.1i for the polarisation that absorbs most. By 5 eV that cross-section has risen further, to 53. The sphere's plasmon needs ε₁ near −3.5 and a small ε₂.", "From 2.93 eV to 4.83 eV, ε₁ is negative for one polarisation and positive for another, and that is the widest of several such stretches. But to count as hyperbolic it has to be larger in size than ε₂ in both, and no such range is 0.05 eV wide. Within that stretch it comes nearest at 3.32 eV, where ε is −2.3 + 10i along b and 6.0 + 11i at 37° from a."]}, "run_times": {"this_property": ["r²SCAN single point with independent-particle optics (9 atoms, 300 k-points, 172 bands, k·p interpolation between the k-points): 3.8 min on 4 vCPUs (AMD EPYC)."]}}